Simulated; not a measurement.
{"formula": "In3Sn3Bi", "space_group": "P-1", "property": "Bader charges", "method": {"name": "r²SCAN, with Bader's analysis of the density", "program": "our DFT code", "known_error": "In our tests on over 100 crystals, our DFT code's and VASP's mean charges of an element differed by 0.01 e in the median, and by about 0.3 e at most, in perchlorates, where our DFT code's match a calculation with all the electrons."}, "notes": ["Sites are numbered by element in the order of the structure's list, and are given only where an element's atoms differ by 0.05 e or more.", "A Bader charge is not an oxidation state: in a salt it's usually smaller, and in an alloy it also counts how the atoms share the space.", "Our own script averages the atoms' charges, and gives any maximum of the density on a bond between two like atoms of a non-metal or metalloid to those atoms.", "Electrons between the atoms, as in an electride, count as an atom's unless the density has a maximum there.", "The values leave out spin–orbit coupling.", "The remaining notes are on the crystal's structure and ground state.", "The crystal's structure is within 0.1 Å of space group C2/m.", "r²SCAN puts grey tin, the reference for Sn, about 0.1 eV per atom too far below white tin, the metal (against the real difference in Mehl et al., arXiv:2010.07168). So a metal's formation energy can be about 0.1 eV too high for each Sn atom, as our fit to measured intermetallics also finds, with a wide scatter. That changes its energy above the hull only where elemental Sn is a competing phase."], "caution": "The crystal's structure or ground state is in some doubt; see the notes after the results.", "values": {"mean_charges_e": {"In": 0.09, "Sn": -0.04, "Bi": -0.15}, "charges_of_unlike_sites_e": {"Sn1": -0.01, "Sn2": -0.07, "Sn3": -0.03}, "mean_basin_volumes_Å3": {"In": 26.4, "Sn": 28.6, "Bi": 31.6}}, "structure": {"cell": {"a": 6.122, "b": 9.03, "c": 8.725, "alpha": 118.08, "beta": 89.94, "gamma": 109.75}, "sites": [["In", "2i", -0.0367, 0.4275, 0.2871], ["In", "2i", 0.2451, -0.0098, 0.9903], ["In", "2i", 0.1047, 0.7091, 0.1437], ["Sn", "2i", 0.1745, 0.8477, 0.5648], ["Sn", "2i", 0.3877, 0.2764, 0.8594], ["Sn", "2i", 0.5364, 0.5714, 0.7315], ["Bi", "2i", 0.3232, 0.1489, 0.4232]], "relaxed_in": "r²SCAN", "starting_structure": "a calculated one from the Alexandria database"}, "ground_state": {"method": "r²SCAN", "program": "our DFT code", "energy_above_hull_meV_per_atom": 100, "magnetic_order": "none"}, "notes_on_the_results": {"notes": ["The remaining notes are on the crystal's structure and ground state.", "The crystal's relaxation moved far from the starting structure."]}, "run_times": {"this_property": ["Our DFT code, r²SCAN single point with Bader charges (14 atoms, 240 k-points): 43 s on 16 vCPUs (Intel Xeon)."]}}